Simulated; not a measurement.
{"formula": "PbSnTe2", "space_group": "R3m", "property": "relaxed structure and formation energy", "method": {"name": "r²SCAN+rVV10", "program": "our DFT code", "known_error": "On layered crystals in our tests, it missed measured formation enthalpies by 0.08 eV per atom and volumes by 1.9% on average. Its competing phases and elements may have used one too. Put on one zero, their energies agreed within 0.13 meV per atom in nine of ten, but about one magnetic run in fifty ended in another state."}, "notes": ["A learned potential took the relaxation's first steps, and DFT finished it. No distortion of lower symmetry was looked for, except any that an order of spins or orbitals brings, so the crystal may be unstable against one.", "The values with spin–orbit coupling rest on a further run, with no atom moved. All the others leave it out. In our tests on four compounds of Pb, formation energies lay 0.12 eV per atom below measured enthalpies on average without the coupling, and 0.03 below with it.", "The hull is built from a list of measured and predicted phases of these elements, in the same method. Most of those were relaxed by a learned potential and then loosely by DFT, which in a few left the potential's cell as it was.", "Without spin–orbit coupling, which lowers free atoms of Tl, Pb, Bi and Po, the cohesive energy is too high.", "A label such as Te1 counts that element's sites, in the structure's order.", "The formation energy is relative to fcc Pb, grey Sn and trigonal Te.", "Without spin–orbit coupling, the gap in r²SCAN+rVV10 of a compound of Pb, Bi or Po can be far wider than the real one, as it is in PbTe and Bi₂Te₃.", "With spin–orbit coupling a gap in r²SCAN+rVV10 is usually too narrow, so it needn't be nearer the real one than the gap without."], "caution": "Some of these results are doubtful; see the notes after them.", "values": {"formation_energy_eV_per_atom": -0.328, "energy_above_hull_meV_per_atom": 58, "cohesive_energy_eV_per_atom": 3.22, "band_gap_eV": 0.33, "gap_is_direct": false, "least_direct_gap_eV": 1.13, "density_g_per_cm3": 7.06, "volume_Å3_per_atom": 34.16, "magnetic_order": "none", "formation_energy_with_spin_orbit_eV_per_atom": -0.291, "band_gap_with_spin_orbit_eV": 0.0, "dimensions_of_bonding": 2, "is_polar": true, "nearest_neighbours_Å": {"Sn–Te": 3.03, "Pb–Te": 3.1}, "neighbours": {"Pb": "6 Te (3 at 3.10 and 3 at 3.60 Å)", "Sn": "6 Te (3 at 3.03 and 3 at 3.33 Å) [SnTe₆ octahedron, angles 83 to 94°]", "Te1": "3 Pb at 3.10 Å and 3 Sn at 3.33 Å", "Te2": "3 Sn at 3.03 Å and 3 Pb at 3.60 Å"}, "lowest_mixture_of_other_formulas": [{"formula": "PbTe", "space_group": "Fm-3m", "share_of_atoms": 0.5, "formation_energy_eV_per_atom": -0.489, "structure_is_from": "the Materials Project"}, {"formula": "SnTe", "space_group": "Fm-3m", "share_of_atoms": 0.5, "formation_energy_eV_per_atom": -0.283, "structure_is_from": "the Materials Project"}], "energy_above_that_mixture_meV_per_atom": 58}, "structure": {"cell": {"a": 4.42, "c": 24.235}, "sites": [["Pb", "3a", 0, 0, 0], ["Sn", "3a", 0, 0, 0.172], ["Te", "3a", 0, 0, 0.5937], ["Te", "3a", 0, 0, 0.7713]], "relaxed_in": "r²SCAN+rVV10", "before_relaxation": {"source": "a calculated one from the Alexandria database", "space_group": "R3m", "cell": {"a": 4.481, "c": 24.273}, "sites": [["Pb", "3a", 0, 0, 0], ["Sn", "3a", 0, 0, 0.1714], ["Te", "3a", 0, 0, 0.5929], ["Te", "3a", 0, 0, 0.7696]]}}, "repeats": [{"of": "relaxation and ground state", "report": ["VASP relaxed PbSnTe₂ again in r²SCAN+rVV10, from our DFT code's structure but with its own starting spins, with VASP's own PAW files and energies of the elements. Our DFT code's values are in brackets.", "It has space group R3m, with a = 4.428 Å (4.420 Å), c = 24.276 Å (24.235 Å), and no atom shifted by more than 0.005 Å within the cell.", "Formation energy: −0.332 eV per atom (−0.328).", "Volume: 34.35 Å³ per atom (34.16).", "Gap: 0.36 eV (0.33)."], "run_times": {"this_calculation": ["The learned potential PET-OMat, finite-difference Hessian to precondition DFT's relaxation, 2 runs (4 atoms): 10 to 12 s each on 4 vCPUs (Intel Xeon)."]}}], "notes_on_the_results": {"notes": ["With a gap as narrow as this crystal's, r²SCAN+rVV10 can put the wrong valley lowest, as it does in Ge.", "The strongest bonds, judged by their lengths, form layers, and the shortest contact between those is Pb–Te at 3.60 Å.", "Another structure of this formula, one from the Materials Project in space group R-3m, lies 53 meV per atom below the crystal. That structure has a formation energy of −0.381 eV per atom and 33.0 Å³ per atom, and is listed with 4 atoms in its primitive cell. On its own mesh of k-points, that structure's gap is 0.5 eV in r²SCAN+rVV10 (a full calculation, which looks between those k-points, may find it up to 1 eV narrower, or closed).", "No moments survive from a start with parallel spins.", "The band gap is indirect, from Γ to a point near k = (0.17, 0.41, 1). The least direct gap lies at a point near k = (0.03, 0.01, 0). Here k is in the reciprocal axes of the conventional cell.", "With spin–orbit coupling any gap is at most 0.03 eV."]}, "run_times": {"relaxation_and_ground_state": ["The learned potential PET-MAD, first guess at the structure, which DFT may not use (4 atoms): 9 s on 4 vCPUs (AMD EPYC).", "Our DFT code, r²SCAN+rVV10 single point, 4 runs (4 atoms): from 5 s (100 k-points, light settings) to 9 s (64 k-points, spin-polarised) on 4 vCPUs (AMD EPYC), summing to 25 s.", "Our DFT code, r²SCAN+rVV10 relaxation, 2 runs (4 atoms): 15 s (196 k-points, 9 steps) and 17 s (338 k-points, 6 steps) on 4 vCPUs (AMD EPYC).", "Our DFT code, r²SCAN+rVV10 single point with band energies, 4 runs (4 atoms, 196 k-points): from 6 s (bands at 15 k-points) to 10 s (bands at 99 k-points) on 4 vCPUs (AMD EPYC), summing to 30 s.", "Our DFT code, r²SCAN+rVV10+SOC single point with band energies (4 atoms, 100 k-points, bands at 12 k-points): 10 s on 4 vCPUs (AMD EPYC).", "Together these used 7.1 vCPU-minutes."]}}